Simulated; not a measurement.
{"formula": "Rb3BiO3", "space_group": "P2_13", "property": "second-order optical susceptibility", "method": {"name": "r²SCAN perturbation theory to third order, for the electrons at low frequency with the ions held", "program": "The DFT code, with our own scripts for the figures over directions", "known_error": "In our tests on 17 crystals with gaps over 1.5 eV in r²SCAN, a main entry was typically 15% from the one measured with infrared light and at worst 3 times it, in NaNO₂, and small entries were far rougher."}, "notes": ["The response has local fields but no excitons, and keeps r²SCAN's own gap, which is about 3.6 eV on its k-mesh, though a mesh can miss the band edges.", "d is half of χ⁽²⁾, in Voigt's notation with x, y and z along a, b and c. Symmetry, and Kleinman's at low frequency, gives the entries that aren't listed, and all change sign in the inverted crystal.", "A powder's d is Kurtz and Perry's root mean square over orientations, which ignores phase matching. The largest d is a size, without its sign.", "Miller's ratio is the powder's d over the cube of the mean linear susceptibility.", "A direction in square brackets is a lattice vector's.", "The tests that give the known error had no compound of Bi.", "The values leave out spin–orbit coupling."], "caution": "The crystal's structure or ground state is in some doubt; see the notes after the results.", "structure": {"cell": {"a": 8.784}, "sites": [["Rb", "4a", 0.0238, 0.0238, 0.0238], ["Rb", "4a", 0.2856, 0.2856, 0.2856], ["Rb", "4a", 0.7906, 0.7906, 0.7906], ["Bi", "4a", 0.5161, 0.5161, 0.5161], ["O", "12b", 0.0042, 0.214, 0.4405]], "relaxed_in": "r²SCAN", "starting_structure": "a calculated one from the Materials Project"}, "values": {"powder_d_pm_per_V": 0.1, "largest_d_with_pump_and_harmonic_polarised_alike_pm_per_V": 0.13, "light_polarised_for_that_d": "along [111]", "d_pm_per_V": {"d14": -0.11}, "refractive_index": 1.751, "miller_ratio_pm_per_V": 0.011}, "ground_state": {"method": "r²SCAN", "program": "dft", "energy_above_hull_meV_per_atom": 0, "magnetic_order": "none"}, "notes_on_the_results": {"notes": ["The remaining notes are on the crystal's structure and ground state.", "Learned potentials relaxed some other structures of this formula and put them higher, and DFT didn't calculate them, so one may still be lower.", "Without spin–orbit coupling, a wide gap in r²SCAN of an oxide of Bi is typically within about 10% of the measured edge of absorption."]}, "run_times": {"this_property": ["r²SCAN DFPT Raman tensors and χ⁽²⁾ with their ground state (28 atoms, 2×2×2 k-mesh, 3×3×3 k-mesh for the density and further k-points of its own for the field's response): 3.0 min on 16 vCPUs (Intel Xeon)."]}}